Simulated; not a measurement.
{"series": "Core levels after adsorption of Hhfac on hydroxylated amorphous oxides", "what_changes": "the oxide", "about": "These values are gathered from the members' own records, and the series may have further members that aren't given here. A pair of members is compared in the methods that have both. The methods disagree on it if two put it in opposite orders, each by more than any stated margin, and it's otherwise too close to tell if one is within that margin. Signs are counted likewise. A percentage is null where the mean size is within the margin. Agreement between methods doesn't show that they're right.", "quantities": [{"quantity": "O 1s binding energy from the clean face's vacuum level, in eV", "methods_and_checks": ["Plane-wave PAW DFT in VASP 6.6.1, as the difference of total energies with and without a core hole, corrected on a surface for the hole's periodic images. Each functional takes the same structure, which r²SCAN+rVV10 in our DFT code relaxed, mostly from a learned potential's proposal. Each element's binding energies are tied to one measured line, so the functionals' agreement on their size shows little, and it's their changes between members that test them. The runs have a frozen core, and on our test molecules r²SCAN's 2p shifts of Al, Si, P and S were on average 6 to 7% larger than all-electron PySCF's, by up to 0.6 eV, and some metals' were off by as large a share or more. A small shift whose initial- and final-state parts nearly cancel can be off by a larger one. A member with unlike atoms of an element gives the sort that its note names. Unless the quantity names an element, that atom can be of another element from one member to the next, as the one that binds comes first. Outside metals each face has its own zero, its vacuum level, so a change of binding energy between faces includes that of their potentials, and spectra wouldn't show it as it stands. Members can differ in their site and coverage, and their own records have the known errors."], "members": [{"member": "amorphous Al₂O₃ with 7.2 OH per nm²", "note": "1s of O in Hhfac, bonded to C, and to Al of the surface; its sort is unchecked against measurements", "r²SCAN": 537.71, "HSE06": 537.71, "PBEsol": 537.65}, {"member": "amorphous SiO₂ with 4.1 OH per nm²", "note": "1s of O in Hhfac (which has no bond to the surface), bonded to C; its sort is unchecked against measurements", "r²SCAN": 538.45, "HSE06": 538.44, "PBEsol": 538.47}, {"member": "amorphous InGaZnO₄ with 6.9 OH per nm²", "note": "1s of O in Hhfac, bonded to C, and to Ga of the surface; its sort is unchecked against measurements", "r²SCAN": 536.89, "HSE06": 536.91, "PBEsol": 536.89}, {"member": "amorphous HfO₂ with 6.7 OH per nm²", "note": "1s of O in Hhfac, bonded to H and C, and to Hf of the surface; its sort is unchecked against measurements", "r²SCAN": 538.11, "HSE06": 538.18, "PBEsol": 538.05}]}, {"quantity": "shift from free Hhfac's O bonded to C, in eV", "methods_and_checks": ["Plane-wave PAW DFT in VASP 6.6.1, as the difference of total energies with and without a core hole, corrected on a surface for the hole's periodic images. Each functional takes the same structure, which r²SCAN+rVV10 in our DFT code relaxed, mostly from a learned potential's proposal. Each element's binding energies are tied to one measured line, so the functionals' agreement on their size shows little, and it's their changes between members that test them. The runs have a frozen core, and on our test molecules r²SCAN's 2p shifts of Al, Si, P and S were on average 6 to 7% larger than all-electron PySCF's, by up to 0.6 eV, and some metals' were off by as large a share or more. A small shift whose initial- and final-state parts nearly cancel can be off by a larger one. A member with unlike atoms of an element gives the sort that its note names. Unless the quantity names an element, that atom can be of another element from one member to the next, as the one that binds comes first. Outside metals each face has its own zero, its vacuum level, so a change of binding energy between faces includes that of their potentials, and spectra wouldn't show it as it stands. Members can differ in their site and coverage, and their own records have the known errors."], "members": [{"member": "amorphous Al₂O₃ with 7.2 OH per nm²", "note": "1s of O in Hhfac, bonded to C, and to Al of the surface; counted from free Hhfac's O bonded to C; its sort is unchecked against measurements", "r²SCAN": -1.2, "HSE06": -1.2, "PBEsol": -1.29}, {"member": "amorphous SiO₂ with 4.1 OH per nm²", "note": "1s of O in Hhfac (which has no bond to the surface), bonded to C; counted from free Hhfac's O bonded to C; its sort is unchecked against measurements", "r²SCAN": -0.45, "HSE06": -0.47, "PBEsol": -0.47}, {"member": "amorphous InGaZnO₄ with 6.9 OH per nm²", "note": "1s of O in Hhfac, bonded to C, and to Ga of the surface; counted from free Hhfac's O bonded to C; its sort is unchecked against measurements", "PBEsol": -2.06}, {"member": "amorphous HfO₂ with 6.7 OH per nm²", "note": "1s of O in Hhfac, bonded to C, and to Hf of the surface; counted from free Hhfac's O bonded to C; its sort is unchecked against measurements", "r²SCAN": -2.27, "HSE06": -2.32, "PBEsol": -2.29}]}, {"quantity": "F 1s binding energy from the clean face's vacuum level, in eV", "methods_and_checks": ["Plane-wave PAW DFT in VASP 6.6.1, as the difference of total energies with and without a core hole, corrected on a surface for the hole's periodic images. Each functional takes the same structure, which r²SCAN+rVV10 in our DFT code relaxed, mostly from a learned potential's proposal. Each element's binding energies are tied to one measured line, so the functionals' agreement on their size shows little, and it's their changes between members that test them. The runs have a frozen core, and on our test molecules r²SCAN's 2p shifts of Al, Si, P and S were on average 6 to 7% larger than all-electron PySCF's, by up to 0.6 eV, and some metals' were off by as large a share or more. A small shift whose initial- and final-state parts nearly cancel can be off by a larger one. A member with unlike atoms of an element gives the sort that its note names. Unless the quantity names an element, that atom can be of another element from one member to the next, as the one that binds comes first. Outside metals each face has its own zero, its vacuum level, so a change of binding energy between faces includes that of their potentials, and spectra wouldn't show it as it stands. Members can differ in their site and coverage, and their own records have the known errors."], "members": [{"member": "amorphous Al₂O₃ with 7.2 OH per nm²", "note": "1s of F in Hhfac, bonded to C; its sort is unchecked against measurements", "r²SCAN": 693.67, "HSE06": 693.75, "PBEsol": 693.56}, {"member": "amorphous SiO₂ with 4.1 OH per nm²", "note": "1s of F in Hhfac (which has no bond to the surface), bonded to C; its sort is unchecked against measurements", "r²SCAN": 693.95, "HSE06": 693.98, "PBEsol": 693.88}, {"member": "amorphous InGaZnO₄ with 6.9 OH per nm²", "note": "1s of F in Hhfac, bonded to C; its sort is unchecked against measurements", "r²SCAN": 693.14, "HSE06": 693.21, "PBEsol": 693.05}, {"member": "amorphous HfO₂ with 6.7 OH per nm²", "note": "1s of F in Hhfac, bonded to C, and to Hf of the surface; its sort is unchecked against measurements", "r²SCAN": 693.21, "HSE06": 693.26, "PBEsol": 693.07}], "agreement": {"margin": 0.1, "all methods": {"on_each_member's_sign": {"agree": 4, "disagree": 0}, "on_each_pair's_order": {"agree": 5, "disagree": 0, "too_close_to_tell": 1}}, "HSE06 against r²SCAN": {"on_each_member's_sign": {"agree": 4, "disagree": 0}, "on_each_pair's_order": {"agree": 5, "disagree": 0, "too_close_to_tell": 1}, "mean_difference": 0.0575, "mean_absolute_difference_as_percent_of_the_mean_size": 0.0, "mean_absolute_difference_in_changes_between_members_as_percent_of_their_mean_size": 5.9}, "PBEsol against r²SCAN": {"on_each_member's_sign": {"agree": 4, "disagree": 0}, "on_each_pair's_order": {"agree": 5, "disagree": 0, "too_close_to_tell": 1}, "mean_difference": -0.103, "mean_absolute_difference_as_percent_of_the_mean_size": 0.0, "mean_absolute_difference_in_changes_between_members_as_percent_of_their_mean_size": 8.0}}}, {"quantity": "shift from free Hhfac's F bonded to C, in eV", "methods_and_checks": ["Plane-wave PAW DFT in VASP 6.6.1, as the difference of total energies with and without a core hole, corrected on a surface for the hole's periodic images. Each functional takes the same structure, which r²SCAN+rVV10 in our DFT code relaxed, mostly from a learned potential's proposal. Each element's binding energies are tied to one measured line, so the functionals' agreement on their size shows little, and it's their changes between members that test them. The runs have a frozen core, and on our test molecules r²SCAN's 2p shifts of Al, Si, P and S were on average 6 to 7% larger than all-electron PySCF's, by up to 0.6 eV, and some metals' were off by as large a share or more. A small shift whose initial- and final-state parts nearly cancel can be off by a larger one. A member with unlike atoms of an element gives the sort that its note names. Unless the quantity names an element, that atom can be of another element from one member to the next, as the one that binds comes first. Outside metals each face has its own zero, its vacuum level, so a change of binding energy between faces includes that of their potentials, and spectra wouldn't show it as it stands. Members can differ in their site and coverage, and their own records have the known errors."], "members": [{"member": "amorphous Al₂O₃ with 7.2 OH per nm²", "note": "1s of F in Hhfac, bonded to C; counted from free Hhfac's F bonded to C (the mean of 6 such atoms, at 694.49 eV in r²SCAN, which lie from 694.41 to 694.63); its sort is unchecked against measurements", "r²SCAN": -0.81, "HSE06": -0.78, "PBEsol": -0.88}, {"member": "amorphous SiO₂ with 4.1 OH per nm²", "note": "1s of F in Hhfac (which has no bond to the surface), bonded to C; counted from free Hhfac's F bonded to C (the mean of 6 such atoms, at 694.49 eV in r²SCAN, which lie from 694.41 to 694.63); its sort is unchecked against measurements", "r²SCAN": -0.53, "HSE06": -0.56, "PBEsol": -0.56}, {"member": "amorphous InGaZnO₄ with 6.9 OH per nm²", "note": "1s of F in Hhfac, bonded to C; counted from free Hhfac's F bonded to C (the mean of 6 such atoms, at 694.49 eV in r²SCAN, which lie from 694.41 to 694.63); its sort is unchecked against measurements", "r²SCAN": -1.35, "HSE06": -1.32, "PBEsol": -1.4}, {"member": "amorphous HfO₂ with 6.7 OH per nm²", "note": "1s of F in Hhfac, bonded to C, and to Hf of the surface; counted from free Hhfac's F bonded to C (the one at 694.41 eV in r²SCAN, 1.32 Å from its heavy neighbour); its sort is unchecked against measurements", "r²SCAN": -1.19, "HSE06": -1.21, "PBEsol": -1.29}], "agreement": {"margin": 0.1, "all methods": {"on_each_member's_sign": {"agree": 4, "disagree": 0}, "on_each_pair's_order": {"agree": 6, "disagree": 0}}, "HSE06 against r²SCAN": {"on_each_member's_sign": {"agree": 4, "disagree": 0}, "on_each_pair's_order": {"agree": 6, "disagree": 0}, "mean_difference": 0.0025, "mean_absolute_difference_as_percent_of_the_mean_size": 2.8, "mean_absolute_difference_in_changes_between_members_as_percent_of_their_mean_size": 8.1}, "PBEsol against r²SCAN": {"on_each_member's_sign": {"agree": 4, "disagree": 0}, "on_each_pair's_order": {"agree": 6, "disagree": 0}, "mean_difference": -0.0625, "mean_absolute_difference_as_percent_of_the_mean_size": 6.4, "mean_absolute_difference_in_changes_between_members_as_percent_of_their_mean_size": 8.1}}}, {"quantity": "C 1s binding energy from the clean face's vacuum level, in eV", "methods_and_checks": ["Plane-wave PAW DFT in VASP 6.6.1, as the difference of total energies with and without a core hole, corrected on a surface for the hole's periodic images. Each functional takes the same structure, which r²SCAN+rVV10 in our DFT code relaxed, mostly from a learned potential's proposal. Each element's binding energies are tied to one measured line, so the functionals' agreement on their size shows little, and it's their changes between members that test them. The runs have a frozen core, and on our test molecules r²SCAN's 2p shifts of Al, Si, P and S were on average 6 to 7% larger than all-electron PySCF's, by up to 0.6 eV, and some metals' were off by as large a share or more. A small shift whose initial- and final-state parts nearly cancel can be off by a larger one. A member with unlike atoms of an element gives the sort that its note names. Unless the quantity names an element, that atom can be of another element from one member to the next, as the one that binds comes first. Outside metals each face has its own zero, its vacuum level, so a change of binding energy between faces includes that of their potentials, and spectra wouldn't show it as it stands. Members can differ in their site and coverage, and their own records have the known errors."], "members": [{"member": "amorphous Al₂O₃ with 7.2 OH per nm²", "note": "1s of C in Hhfac, bonded to O and 2 C; the mean of 1 at 293.07 and 1 at 293.37 in r²SCAN; its own record has a doubt; its sort is unchecked against measurements. At least one line's energy was slow to settle, probably as electrons drifted into a level that the hole pulls down, so every functional's value may include some or all of that transfer. At least one line's values, but for PBEsol's, are from a second start, which stops sooner, with less transfer of electrons, and where a transfer is real the first may be the better.", "HSE06": 293.53, "PBEsol": 292.98}, {"member": "amorphous SiO₂ with 4.1 OH per nm²", "note": "1s of C in Hhfac (which has no bond to the surface), bonded to 3 F and C; its sort is unchecked against measurements", "r²SCAN": 298.4, "HSE06": 298.64, "PBEsol": 298.15}, {"member": "amorphous InGaZnO₄ with 6.9 OH per nm²", "note": "1s of C in Hhfac, bonded to O and 2 C, and to O of the surface; its sort is unchecked against measurements", "r²SCAN": 293.52, "HSE06": 293.74, "PBEsol": 293.4}, {"member": "amorphous HfO₂ with 6.7 OH per nm²", "note": "1s of C in Hhfac, bonded to O and 2 C, and to O of the surface; its sort is unchecked against measurements", "r²SCAN": 293.52, "HSE06": 293.73, "PBEsol": 293.41}]}, {"quantity": "shift from free Hhfac's C bonded to O and 2 C, in eV", "methods_and_checks": ["Plane-wave PAW DFT in VASP 6.6.1, as the difference of total energies with and without a core hole, corrected on a surface for the hole's periodic images. Each functional takes the same structure, which r²SCAN+rVV10 in our DFT code relaxed, mostly from a learned potential's proposal. Each element's binding energies are tied to one measured line, so the functionals' agreement on their size shows little, and it's their changes between members that test them. The runs have a frozen core, and on our test molecules r²SCAN's 2p shifts of Al, Si, P and S were on average 6 to 7% larger than all-electron PySCF's, by up to 0.6 eV, and some metals' were off by as large a share or more. A small shift whose initial- and final-state parts nearly cancel can be off by a larger one. A member with unlike atoms of an element gives the sort that its note names. Unless the quantity names an element, that atom can be of another element from one member to the next, as the one that binds comes first. Outside metals each face has its own zero, its vacuum level, so a change of binding energy between faces includes that of their potentials, and spectra wouldn't show it as it stands. Members can differ in their site and coverage, and their own records have the known errors."], "members": [{"member": "amorphous Al₂O₃ with 7.2 OH per nm²", "note": "1s of C in Hhfac, bonded to O and 2 C; the mean of 1 at -1.40 and 1 at -0.96 in r²SCAN; counted from free Hhfac's C bonded to O and 2 C (the one at 294.47 eV in r²SCAN, 1.23, 1.43 and 1.54 Å from its heavy neighbours) and free Hhfac's C bonded to O and 2 C (the one at 294.33 eV in r²SCAN, 1.31, 1.36 and 1.52 Å from its heavy neighbours); its own record has a doubt; its sort is unchecked against measurements. At least one line's energy was slow to settle, probably as electrons drifted into a level that the hole pulls down, so every functional's value may include some or all of that transfer. At least one line's values, but for PBEsol's, are from a second start, which stops sooner, with less transfer of electrons, and where a transfer is real the first may be the better.", "HSE06": -1.07, "PBEsol": -1.33}, {"member": "amorphous SiO₂ with 4.1 OH per nm²", "note": "1s of C in Hhfac (which has no bond to the surface), bonded to O and 2 C; counted from free Hhfac's C bonded to O and 2 C (the one at 294.33 eV in r²SCAN, 1.31, 1.36 and 1.52 Å from its heavy neighbours); its sort is unchecked against measurements. Of its like atoms that share a line, only the one with the hole gives the shift. They differ in the gas, so a step to another member can include a change of atom.", "r²SCAN": -0.6, "HSE06": -0.6, "PBEsol": -0.63}, {"member": "amorphous InGaZnO₄ with 6.9 OH per nm²", "note": "1s of C in Hhfac, bonded to O and 2 C, and to O of the surface; counted from free Hhfac's C bonded to O and 2 C (the one at 294.33 eV in r²SCAN, 1.31, 1.36 and 1.52 Å from its heavy neighbours); its sort is unchecked against measurements", "r²SCAN": -0.81, "HSE06": -0.74, "PBEsol": -0.86}, {"member": "amorphous HfO₂ with 6.7 OH per nm²", "note": "1s of C in Hhfac, bonded to O and 2 C, and to O of the surface; counted from free Hhfac's C bonded to O and 2 C (the one at 294.33 eV in r²SCAN, 1.31, 1.36 and 1.52 Å from its heavy neighbours); its sort is unchecked against measurements", "r²SCAN": -0.81, "HSE06": -0.75, "PBEsol": -0.85}]}, {"quantity": "shift from free Hhfac's O bonded to H and C, in eV", "methods_and_checks": ["Plane-wave PAW DFT in VASP 6.6.1, as the difference of total energies with and without a core hole, corrected on a surface for the hole's periodic images. Each functional takes the same structure, which r²SCAN+rVV10 in our DFT code relaxed, mostly from a learned potential's proposal. Each element's binding energies are tied to one measured line, so the functionals' agreement on their size shows little, and it's their changes between members that test them. The runs have a frozen core, and on our test molecules r²SCAN's 2p shifts of Al, Si, P and S were on average 6 to 7% larger than all-electron PySCF's, by up to 0.6 eV, and some metals' were off by as large a share or more. A small shift whose initial- and final-state parts nearly cancel can be off by a larger one. A member with unlike atoms of an element gives the sort that its note names. Unless the quantity names an element, that atom can be of another element from one member to the next, as the one that binds comes first. Outside metals each face has its own zero, its vacuum level, so a change of binding energy between faces includes that of their potentials, and spectra wouldn't show it as it stands. Members can differ in their site and coverage, and their own records have the known errors."], "members": [{"member": "amorphous Al₂O₃ with 7.2 OH per nm²", "note": "1s of O in Hhfac, bonded to H and C; counted from free Hhfac's O bonded to H and C; its sort is unchecked against measurements", "r²SCAN": -1.53, "HSE06": -1.47, "PBEsol": -1.64}, {"member": "amorphous SiO₂ with 4.1 OH per nm²", "note": "1s of O in Hhfac (which has no bond to the surface), bonded to H and C; counted from free Hhfac's O bonded to H and C; its sort is unchecked against measurements", "r²SCAN": -0.45, "HSE06": -0.45, "PBEsol": -0.49}, {"member": "amorphous InGaZnO₄ with 6.9 OH per nm²", "note": "1s of O in Hhfac, bonded to H and C; counted from free Hhfac's O bonded to H and C; its sort is unchecked against measurements", "r²SCAN": -2.57, "HSE06": -2.48, "PBEsol": -2.61}, {"member": "amorphous HfO₂ with 6.7 OH per nm²", "note": "1s of O in Hhfac, bonded to H and C, and to Hf of the surface; counted from free Hhfac's O bonded to H and C; its sort is unchecked against measurements", "r²SCAN": -2.32, "HSE06": -2.23, "PBEsol": -2.34}], "agreement": {"margin": 0.1, "all methods": {"on_each_member's_sign": {"agree": 4, "disagree": 0}, "on_each_pair's_order": {"agree": 6, "disagree": 0}}, "HSE06 against r²SCAN": {"on_each_member's_sign": {"agree": 4, "disagree": 0}, "on_each_pair's_order": {"agree": 6, "disagree": 0}, "mean_difference": 0.06, "mean_absolute_difference_as_percent_of_the_mean_size": 3.5, "mean_absolute_difference_in_changes_between_members_as_percent_of_their_mean_size": 4.2}, "PBEsol against r²SCAN": {"on_each_member's_sign": {"agree": 4, "disagree": 0}, "on_each_pair's_order": {"agree": 6, "disagree": 0}, "mean_difference": -0.0525, "mean_absolute_difference_as_percent_of_the_mean_size": 3.1, "mean_absolute_difference_in_changes_between_members_as_percent_of_their_mean_size": 3.8}}}, {"quantity": "shift from free Hhfac's C bonded to 3 F and C, in eV", "methods_and_checks": ["Plane-wave PAW DFT in VASP 6.6.1, as the difference of total energies with and without a core hole, corrected on a surface for the hole's periodic images. Each functional takes the same structure, which r²SCAN+rVV10 in our DFT code relaxed, mostly from a learned potential's proposal. Each element's binding energies are tied to one measured line, so the functionals' agreement on their size shows little, and it's their changes between members that test them. The runs have a frozen core, and on our test molecules r²SCAN's 2p shifts of Al, Si, P and S were on average 6 to 7% larger than all-electron PySCF's, by up to 0.6 eV, and some metals' were off by as large a share or more. A small shift whose initial- and final-state parts nearly cancel can be off by a larger one. A member with unlike atoms of an element gives the sort that its note names. Unless the quantity names an element, that atom can be of another element from one member to the next, as the one that binds comes first. Outside metals each face has its own zero, its vacuum level, so a change of binding energy between faces includes that of their potentials, and spectra wouldn't show it as it stands. Members can differ in their site and coverage, and their own records have the known errors."], "members": [{"member": "amorphous Al₂O₃ with 7.2 OH per nm²", "note": "1s of C in Hhfac, bonded to 3 F and C; counted from free Hhfac's C bonded to 3 F and C (the one at 299.11 eV in r²SCAN, 1.34, 1.34, 1.34 and 1.52 Å from its heavy neighbours); its own record has a doubt; its sort is unchecked against measurements. Its energy was slow to settle, probably as electrons drifted into a level that the hole pulls down, so every functional's value may include some or all of that transfer. Of its like atoms that share a line, only the one with the hole gives the shift. They differ in the gas, so a step to another member can include a change of atom.", "HSE06": -1.08, "PBEsol": -1.23}, {"member": "amorphous SiO₂ with 4.1 OH per nm²", "note": "1s of C in Hhfac (which has no bond to the surface), bonded to 3 F and C; counted from free Hhfac's C bonded to 3 F and C (the one at 299.11 eV in r²SCAN, 1.34, 1.34, 1.34 and 1.52 Å from its heavy neighbours); its sort is unchecked against measurements. Of its like atoms that share a line, only the one with the hole gives the shift. They differ in the gas, so a step to another member can include a change of atom.", "r²SCAN": -0.71, "HSE06": -0.72, "PBEsol": -0.74}, {"member": "amorphous InGaZnO₄ with 6.9 OH per nm²", "note": "1s of C in Hhfac, bonded to 3 F and C; counted from free Hhfac's C bonded to 3 F and C (the one at 299.11 eV in r²SCAN, 1.34, 1.34, 1.34 and 1.52 Å from its heavy neighbours); its sort is unchecked against measurements. Of its like atoms that share a line, only the one with the hole gives the shift. They differ in the gas, so a step to another member can include a change of atom.", "r²SCAN": -1.87, "HSE06": -1.82, "PBEsol": -1.89}, {"member": "amorphous HfO₂ with 6.7 OH per nm²", "note": "1s of C in Hhfac, bonded to 3 F and C; the mean of 1 at -1.99 and 1 at -1.25 in r²SCAN; counted from free Hhfac's C bonded to 3 F and C (the one at 299.11 eV in r²SCAN, 1.34, 1.34, 1.34 and 1.52 Å from its heavy neighbours) and free Hhfac's C bonded to 3 F and C (the one at 298.76 eV in r²SCAN, 1.32, 1.34, 1.35 and 1.54 Å from its heavy neighbours); its own record has a doubt; its sort is unchecked against measurements. At least one line's energy was slow to settle, probably as electrons drifted into a level that the hole pulls down, so every functional's value may include some or all of that transfer.", "r²SCAN": -1.62, "HSE06": -1.58, "PBEsol": -1.67}]}, {"quantity": "shift from free Hhfac's C bonded to H and 2 C, in eV", "methods_and_checks": ["Plane-wave PAW DFT in VASP 6.6.1, as the difference of total energies with and without a core hole, corrected on a surface for the hole's periodic images. Each functional takes the same structure, which r²SCAN+rVV10 in our DFT code relaxed, mostly from a learned potential's proposal. Each element's binding energies are tied to one measured line, so the functionals' agreement on their size shows little, and it's their changes between members that test them. The runs have a frozen core, and on our test molecules r²SCAN's 2p shifts of Al, Si, P and S were on average 6 to 7% larger than all-electron PySCF's, by up to 0.6 eV, and some metals' were off by as large a share or more. A small shift whose initial- and final-state parts nearly cancel can be off by a larger one. A member with unlike atoms of an element gives the sort that its note names. Unless the quantity names an element, that atom can be of another element from one member to the next, as the one that binds comes first. Outside metals each face has its own zero, its vacuum level, so a change of binding energy between faces includes that of their potentials, and spectra wouldn't show it as it stands. Members can differ in their site and coverage, and their own records have the known errors."], "members": [{"member": "amorphous Al₂O₃ with 7.2 OH per nm²", "note": "1s of C in Hhfac, bonded to H and 2 C; counted from free Hhfac's C bonded to H and 2 C; its own record has a doubt; its sort is unchecked against measurements. Its energy was slow to settle, probably as electrons drifted into a level that the hole pulls down, so every functional's value may include some or all of that transfer. Its values, but for PBEsol's, are from a second start, which stops sooner, with less transfer of electrons, and where a transfer is real the first may be the better.", "HSE06": -1.2, "PBEsol": -1.34}, {"member": "amorphous SiO₂ with 4.1 OH per nm²", "note": "1s of C in Hhfac (which has no bond to the surface), bonded to H and 2 C; counted from free Hhfac's C bonded to H and 2 C; its sort is unchecked against measurements", "r²SCAN": -0.67, "HSE06": -0.69, "PBEsol": -0.69}, {"member": "amorphous InGaZnO₄ with 6.9 OH per nm²", "note": "1s of C in Hhfac, bonded to H and 2 C; counted from free Hhfac's C bonded to H and 2 C; its sort is unchecked against measurements", "r²SCAN": -2.25, "HSE06": -2.16, "PBEsol": -2.29}, {"member": "amorphous HfO₂ with 6.7 OH per nm²", "note": "1s of C in Hhfac, bonded to H and 2 C; counted from free Hhfac's C bonded to H and 2 C; its sort is unchecked against measurements", "r²SCAN": -2.33, "HSE06": -2.27, "PBEsol": -2.35}]}, {"quantity": "shift from the substrate's own line, of a surface atom that the species has changed, in eV", "methods_and_checks": ["Plane-wave PAW DFT in VASP 6.6.1, as the difference of total energies with and without a core hole, corrected on a surface for the hole's periodic images. Each functional takes the same structure, which r²SCAN+rVV10 in our DFT code relaxed, mostly from a learned potential's proposal. Each element's binding energies are tied to one measured line, so the functionals' agreement on their size shows little, and it's their changes between members that test them. The runs have a frozen core, and on our test molecules r²SCAN's 2p shifts of Al, Si, P and S were on average 6 to 7% larger than all-electron PySCF's, by up to 0.6 eV, and some metals' were off by as large a share or more. A small shift whose initial- and final-state parts nearly cancel can be off by a larger one. A member with unlike atoms of an element gives the sort that its note names. Unless the quantity names an element, that atom can be of another element from one member to the next, as the one that binds comes first. Outside metals each face has its own zero, its vacuum level, so a change of binding energy between faces includes that of their potentials, and spectra wouldn't show it as it stands. Members can differ in their site and coverage, and their own records have the known errors."], "members": [{"member": "amorphous Al₂O₃ with 7.2 OH per nm²", "note": "2p3/2 of surface Al bonded to 5 O, and to O of the species; its sort is unchecked against measurements", "r²SCAN": 0.75, "HSE06": 0.77, "PBEsol": 0.71}, {"member": "amorphous InGaZnO₄ with 6.9 OH per nm²", "note": "1s of surface O bonded to Zn and Ga, and to C of the species; its sort is unchecked against measurements", "r²SCAN": 2.07, "HSE06": 2.12}, {"member": "amorphous HfO₂ with 6.7 OH per nm²", "note": "4f7/2 of surface Hf bonded to 6 O, and to O of the species; its sort is unchecked against measurements", "r²SCAN": 0.48, "HSE06": 0.53, "PBEsol": 0.44}]}]}